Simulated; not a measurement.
{"formula": "TaSe3", "space_group": "P2_1/m", "property": "electron–phonon coupling and superconductivity", "method": {"name": "An attempt at harmonic phonons and their coupling to the electrons by linear response in r²SCAN, without spin–orbit coupling, and then at the isotropic Eliashberg equations, with an assumed μ* of 0.13, the conventional value (arXiv:cond-mat/9604124), which we take at the phonons' root mean square energy", "program": "dft", "known_error": "In our tests on 39 superconductors it gave 0.3 to 5.5 times the measured transition temperature, and typically 1.3 times, on 20 its λ was typically 1.5 times the value inferred from experiment, and a few metals that hardly superconduct, or don't, got transitions of up to 12 K. Those runs had passed the checks that this one failed."}, "notes": ["Spin–orbit coupling is left out, which may matter with Ta.", "The second relaxation and the linear response have no dispersion forces."], "caution": "Some of these results are doubtful; see the notes after them.", "structure": {"cell": {"a": 9.895, "b": 3.51, "c": 10.503, "beta": 106.57}, "sites": [["Ta", "2e", 0.048, 0.25, 0.3288], ["Ta", "2e", 0.3746, 0.25, 0.8072], ["Se", "2e", 0.119, 0.25, 0.601], ["Se", "2e", 0.4253, 0.25, 0.0852], ["Se", "2e", 0.5795, 0.25, 0.3632], ["Se", "2e", 0.7425, 0.25, 0.6132], ["Se", "2e", 0.798, 0.25, 0.1319], ["Se", "2e", 0.9218, 0.25, 0.8447]], "relaxed_in": "r²SCAN+rVV10", "starting_structure": "a calculated one from the Materials Project"}, "values": {"electron_phonon_coupling_lambda": null, "superconducting_temperature_K": null}, "ground_state": {"method": "r²SCAN+rVV10", "program": "dft", "energy_above_hull_meV_per_atom": 0, "magnetic_order": "none"}, "notes_on_the_results": {"notes": ["No value is given. It is a semimetal or a poor metal, with a plasma energy of 0.9 eV in r²SCAN, whose few carriers depend too much on the functional and the mesh.", "The run's numbers follow all the same. They may be far off.", "The DFT code relaxed the crystal again in r²SCAN, where its volume is 4.2% larger, its cell's proportions change by 3% and its atoms move by up to 0.11 Å. Linear response gave its harmonic phonons and their coupling to the electrons, on a mesh that stands for a supercell 12 Å wide. The electrons' smearing of 0.4 eV, with which the phonons were calculated, can hide a weak charge-density wave. For the sums over the Fermi surface, the phonons and their coupling were interpolated onto a much denser mesh.", "Coupling: λ = 0.26, with 0.13 states per eV per atom at r²SCAN's Fermi level. The density of states is averaged over much less than 0.1 eV, and a mean over that range differs from it. The phonons that couple have a logarithmic mean of 14.3 meV and a root mean square of 17.7 meV, so λ⟨ω²⟩ = 81 meV². That product goes inversely as the mass of the atoms that move, so it weighs light atoms most, and compares the strength of scattering only between crystals of like masses. The highest phonon is 32.7 meV.", "Phonons under 17.5 meV give half of λ. By wavevector, the 7% of the zone that couples most strongly gives half. The three lowest of the 48 branches give 10%. By the atoms that move, Ta gives 0.06 and Se gives 0.20.", "Transition: the isotropic Eliashberg equations give none down to 0.1 K with an assumed repulsion of μ* = 0.13, or even 0.10.", "The coupling makes the electrons 1 + λ = 1.26 times as heavy, and with that their heat capacity over the temperature is γ = 1.52 mJ/(mol K²) per formula unit. The bands alone give a plasma energy of E = 0.9 eV and a Fermi speed of v = 0.24 × 10⁶ m/s, in the mean over directions. With no isotropic transition, no gap, penetration depth or coherence length is given.", "With an eighth of the points on the mesh for the Fermi surface, λ comes out 2% lower. The density of states on the mesh for the Fermi surface is 10% below the converged one, so λ is probably about as much too low. The figure that is given for the states at the Fermi level is the converged one, and not the mesh's. The phonons' own mesh wasn't refined. At q = (0, 0, 0.5), q = (0, 0.5, 0.5), q = (0.5, 0, 0), q = (0.5, 0, −0.5), q = (0.5, 0.5, 0) and q = (0.5, 0.5, −0.5) in the reciprocal axes of the cell that is given, where a distortion would double the primitive cell, the phonons are merely interpolated, so an instability there could be missed. Plainly interpolated, some phonons would be imaginary, and only their correction on a finer mesh of k-points makes them real, so λ is rougher than usual.", "The remaining notes are on the crystal's structure and ground state.", "The ground state's bands, in r²SCAN+rVV10, touch or overlap only slightly, and that functional can close a real gap."]}, "run_times": {"this_property": ["r²SCAN single point (16 atoms, 36 k-points): 10 s on 4 vCPUs (AMD EPYC).", "r²SCAN relaxation, 2 runs (16 atoms): 59 s (108 k-points, 10 steps) and 3.8 min (240 k-points, 5 steps) on 4 vCPUs (AMD EPYC).", "r²SCAN DFPT electron–phonon coupling with its ground state, Boltzmann resistivity and Eliashberg equations (16 atoms, 108 k-points, 4-point q-mesh, 2,048-point fine k- and q-mesh): 1.7 h on 60 vCPUs (AMD EPYC).", "Together these used 103 vCPU-hours."]}}